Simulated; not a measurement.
{"formula": "Cu2GaAlS4", "space_group": "I-42m", "property": "dielectric response", "method": {"name": "r²SCAN perturbation theory, at 0 K", "program": "dft", "known_error": "In our tests against measurements, in r²SCAN, electronic permittivities over 5, in transition metals' compounds, were typically 16% too high (12 crystals), and static ones under 20 in those compounds were 13% off (10, mostly measured at room temperature)."}, "notes": ["In our tests on crystals that have gaps under 1.5 eV and no Pb or Bi, the electronic permittivity was up to 40% off.", "Our six compounds of Cu had electronic permittivities 15 to 38% too high.", "The indices and the reflectance, at normal incidence, hold well below the gap and above the vibrations, and the polarisability is by Clausius and Mossotti's relation. A single permittivity is a mean over directions, and the single index and the reflectance follow from the mean electronic permittivity. The principal indices are listed lowest first, and the birefringence is their spread.", "Tensors have x along a and y in the plane of a and b, and a Born tensor is that of the atom at its site's listed position, with a row for each direction of the field.", "The listed frequencies are harmonic, at Γ and transverse, with each degenerate set given once. Stability away from Γ wasn't calculated.", "The static permittivity is for a cell that keeps its shape, so it leaves out any part from a piezoelectric strain.", "The remaining notes are on the crystal's structure and ground state.", "r²SCAN puts Cu's and Ag's filled d levels too high, so such a compound's gap is typically 0.6 to 1.1 eV too narrow, and can close."], "caution": "Some of these results are doubtful; see the notes after them.", "structure": {"cell": {"a": 5.249, "c": 10.704}, "sites": [["Cu", "4d", 0, 0.5, 0.25], ["Ga", "2a", 0, 0, 0], ["Al", "2b", 0, 0, 0.5], ["S", "8i", 0.2478, 0.2478, 0.3749]], "relaxed_in": "r²SCAN", "starting_structure": "a calculated one from the Alexandria database"}, "values": {"static_permittivity": 8.83, "electronic_permittivity": 6.59, "ionic_permittivity": 2.25, "refractive_index": 2.57, "principal_refractive_indices": [2.536, 2.536, 2.625], "birefringence": 0.089, "reflectance_below_the_gap": 0.193, "electronic_polarisability_Å3_per_formula_unit": 22.9, "static_permittivity_tensor": [[9.12, 0, 0], [0, 9.12, 0], [0, 0, 8.27]], "electronic_permittivity_tensor": [[6.43, 0, 0], [0, 6.43, 0], [0, 0, 6.89]], "born_charges_e": [{"site": "Cu", "mean": 0.6, "tensor": [[0.62, 0.06, 0], [-0.06, 0.62, 0], [0, 0, 0.57]]}, {"site": "Ga", "mean": 2.74, "tensor": [[2.82, 0, 0], [0, 2.82, 0], [0, 0, 2.58]]}, {"site": "Al", "mean": 2.65, "tensor": [[2.83, 0, 0], [0, 2.83, 0], [0, 0, 2.31]]}, {"site": "S", "mean": -1.65, "tensor": [[-1.72, -0.65, 0.08], [-0.65, -1.72, 0.08], [-0.08, -0.08, -1.51]]}], "infrared_active_frequencies_cm-1": [93, 113, 138, 179, 218, 262, 333, 353, 416, 447], "permittivity_that_each_adds": [0.19, 0.0, 0.0, 0.05, 0.22, 0.39, 0.34, 0.22, 0.64, 0.18], "other_optical_frequencies_cm-1": [92, 292, 324, 331, 346], "highest_polar_longitudinal_frequency_cm-1": 467}, "ground_state": {"method": "r²SCAN", "program": "dft", "energy_above_hull_meV_per_atom": 13, "magnetic_order": "none"}, "notes_on_the_results": {"notes": ["The k-mesh may be coarse for the vibrations. It wasn't refined further, since a small error in their forces would change the static permittivity by under 4%.", "The least direct gap is only 1.31 eV in r²SCAN, whose gaps are usually too narrow, so the electronic permittivity and the figures that grow with it may be too large. In our tests r²SCAN's ε∞ was 7% above measurement in GaAs, but 29% in Cu₂O, whose band edge has d states.", "Of the 2.25 that the ions add to the mean permittivity, 0.64 comes from the vibration at 416 cm⁻¹ (kinetic energy 58% Al and 42% S), 0.39 from that at 262 cm⁻¹ (77% S and 18% Cu) and 0.34 from that at 333 cm⁻¹ (78% S and 20% Ga). The lowest vibration that adds 0.1 or more is at 93 cm⁻¹ (44% Cu, 31% Ga and 18% S), and adds 0.19. The polar vibrations' mean frequency, weighted by what each adds and taken over inverse squares, is 226 cm⁻¹.", "The lowest optical vibration's kinetic energy is 90% Cu, and the highest one's 57% Al and 42% S.", "The remaining notes are on the crystal's structure and ground state.", "Another structure of this formula, one from the Materials Project in space group I-4, lies 11 meV per atom below the crystal."]}, "run_times": {"this_property": ["r²SCAN DFPT Γ-point phonons, permittivity and Born charges with their ground state (8 atoms, 147 k-points, further k-points of its own for the field's response): 28 s on 16 vCPUs (AMD EPYC)."]}}